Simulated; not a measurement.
{"material": "Si/Si₀.₇₅Ge₀.₂₅ on Si₀.₇₅Ge₀.₂₅(001)", "family": "junctions of silicon, germanium and tin", "design": {"substrate": "Si0.75Ge0.25", "face": "001", "first": "Si", "second": "Si0.75Ge0.25"}, "junction": "Si/Si₀.₇₅Ge₀.₂₅ on Si₀.₇₅Ge₀.₂₅(001)", "substrate": "Si0.75Ge0.25", "face": "001", "method": "VASP. Each layer is strained to the substrate's lattice and relaxed in r²SCAN+rVV10. Its band edges are HSE06's, plus the shift that spin–orbit coupling gives the valence edge in r²SCAN. A superlattice of the two, relaxed in r²SCAN, lines them up. An alloy's conduction edge is the centre of its lowest unfolded valley. Its valence edge comes from the centre of its cell's three top levels, split again by the standard three-band formula, with its parents' calculated splitting under this strain and the cell's own strength of spin–orbit coupling.", "check_against_measurements": {"summary": "Against 19 measured junctions on (001), the barrier for holes missed by 0.10 eV on average, which passed narrowly. Most were measured by only one laboratory each, 17 have pure silicon as one side, and only three differ in tin, by up to 10%. The four barriers for electrons all join silicon to alloys with at most 35% germanium, so those in germanium-rich or tin alloys are unchecked, as are junctions of germanium with its tin alloys, the (110) face and the gaps.", "properties": {"barrier for holes": {"bar": "met", "least_change_taken_as_resolved": "0.2 eV"}, "barrier for electrons": {"bar": "missed, with only four measured junctions against the six needed, though those were 0.05 eV off on average", "least_change_taken_as_resolved": "0.2 eV"}}}, "limits": "The atoms are at rest and the interfaces abrupt. Each layer is taken as coherent and uniform, whether or not it could be grown so. This method's gaps are mostly too small, by up to about 0.3 eV in cubic III–V compounds, 0.5 in cubic II–VI ones and 0.9 in ZnO, so it can close a narrow gap that is really open. Against the centre of the top levels in cells of 256 atoms, in r²SCAN without spin–orbit coupling, an alloy's valence edge was mostly within 0.04 eV, but up to 0.12 too low in alloys of very unlike anions, whose highest, partly localised level lay up to 0.18 above it. The small cell also mixes the valleys, so the conduction edge can lie 0.3 eV above the cell's lowest level, and is then uncertain by about 0.1.", "definition": "A barrier is the step in energy that a carrier meets in passing from the first layer into the second, as the mean of the superlattice's two interfaces. For electrons it is the second layer's conduction edge less the first's, and for holes the first layer's valence edge less the second's.", "barriers_eV": {"HSE06": {"electrons": 0.202, "holes": -0.107}, "HSE06 with spin–orbit coupling": {"electrons": 0.202, "holes": -0.143}}, "alignment_as_calculated": "of type II, with electrons in the first layer and holes in the second, whose edges lie 0.82 eV apart, though its smaller barrier is near enough to zero for the method's error to change the type", "first_layer": {"material": "Si", "cell": "four atoms", "unstrained_a_by_Vegards_law_A": 5.432, "mean_strain_in_plane_percent": 0.99, "strain_along_growth_axis_percent": -0.77, "mean_tensile_stress_in_plane_GPa": 1.8, "mean_bond_lengths_A": {"Si–Si": 2.362}, "band_gap_eV": {"HSE06": 0.964, "HSE06 with spin–orbit coupling": 0.961}, "HSE06_valleys_above_conduction_edge_eV": {"Δ": [0.16, 0.16, 0.0], "X": [0.31, 0.31, 0.16], "L": [1.12, 1.12, 1.12, 1.12], "Γ": [2.22]}, "r2SCAN_splitting_of_top_two_valence_bands_eV": 0.117, "structure_before_relaxing": {"cell_A": [[3.879, 0.0, 0.0], [0.0, 3.879, 0.0], [0.0, 0.0, 5.382]], "symbols": ["Si", "Si", "Si", "Si"], "positions_A": [[0.0, 0.0, 0.673], [1.94, 0.0, 2.018], [1.94, 1.94, 3.364], [0.0, 1.94, 4.709]]}, "structure_after_relaxing": {"cell_A": [[3.879, 0.0, 0.0], [0.0, 3.879, 0.0], [0.0, 0.0, 5.39]], "symbols": ["Si", "Si", "Si", "Si"], "positions_A": [[-0.0, 0.0, 0.674], [1.94, -0.0, 2.021], [1.94, 1.94, 3.369], [0.0, 1.94, 4.716]]}}, "second_layer": {"material": "Si0.75Ge0.25", "cell": "one special quasirandom structure of 32 atoms", "unstrained_a_by_Vegards_law_A": 5.486, "mean_strain_in_plane_percent": 0.0, "strain_along_growth_axis_percent": -0.18, "mean_tensile_stress_in_plane_GPa": 0.2, "mean_bond_lengths_A": {"Ge–Ge": 2.429, "Si–Ge": 2.39, "Si–Si": 2.358}, "band_gap_eV": {"HSE06": 1.059, "HSE06 with spin–orbit coupling": 1.02}, "HSE06_valleys_above_conduction_edge_eV": {"Δ": [0.03, 0.04, 0.0], "X": [0.12, 0.16, 0.09], "L": [0.78, 0.79, 0.78, 0.79], "Γ": [2.09]}, "splitting_of_top_two_valence_bands_from_its_parents_under_this_strain_eV": 0.0, "small_cells_own_highest_level_above_the_valence_edge_eV": 0.005, "structure_before_relaxing": {"cell_A": [[7.758, 0.0, 0.0], [0.0, 7.758, 0.0], [0.0, 0.0, 10.972]], "symbols": ["Si", "Si", "Si", "Ge", "Ge", "Si", "Si", "Si", "Si", "Si", "Si", "Si", "Ge", "Si", "Ge", "Si", "Si", "Si", "Si", "Si", "Ge", "Si", "Si", "Si", "Si", "Ge", "Ge", "Si", "Si", "Ge", "Si", "Si"], "positions_A": [[0.0, 0.0, 0.686], [1.94, 0.0, 2.057], [1.94, 1.94, 3.429], [0.0, 1.94, 4.8], [0.0, 0.0, 6.172], [1.94, 0.0, 7.543], [1.94, 1.94, 8.915], [0.0, 1.94, 10.286], [0.0, 3.879, 0.686], [1.94, 3.879, 2.057], [1.94, 5.819, 3.429], [0.0, 5.819, 4.8], [0.0, 3.879, 6.172], [1.94, 3.879, 7.543], [1.94, 5.819, 8.915], [0.0, 5.819, 10.286], [3.879, 0.0, 0.686], [5.819, 0.0, 2.057], [5.819, 1.94, 3.429], [3.879, 1.94, 4.8], [3.879, 0.0, 6.172], [5.819, 0.0, 7.543], [5.819, 1.94, 8.915], [3.879, 1.94, 10.286], [3.879, 3.879, 0.686], [5.819, 3.879, 2.057], [5.819, 5.819, 3.429], [3.879, 5.819, 4.8], [3.879, 3.879, 6.172], [5.819, 3.879, 7.543], [5.819, 5.819, 8.915], [3.879, 5.819, 10.286]]}, "structure_after_relaxing": {"cell_A": [[7.758, 0.0, 0.0], [0.0, 7.758, 0.0], [0.0, 0.0, 10.953]], "symbols": ["Si", "Si", "Si", "Ge", "Ge", "Si", "Si", "Si", "Si", "Si", "Si", "Si", "Ge", "Si", "Ge", "Si", "Si", "Si", "Si", "Si", "Ge", "Si", "Si", "Si", "Si", "Ge", "Ge", "Si", "Si", "Ge", "Si", "Si"], "positions_A": [[0.004, 0.008, 0.691], [1.947, -0.003, 2.044], [1.967, 1.939, 3.381], [0.002, 1.931, 4.744], [0.004, -0.018, 6.189], [1.944, 0.024, 7.559], [1.944, 1.939, 8.907], [0.011, 1.937, 10.267], [0.024, 3.873, 0.664], [1.943, 3.882, 2.037], [1.944, 5.82, 3.403], [0.031, 5.826, 4.774], [0.025, 3.896, 6.16], [1.967, 3.855, 7.538], [1.947, 5.819, 8.914], [-0.016, 5.822, 10.293], [3.875, 0.003, 0.685], [5.811, 0.023, 2.03], [5.79, 1.919, 3.407], [3.874, 1.955, 4.767], [3.875, 0.006, 6.167], [5.814, -0.003, 7.576], [5.816, 1.92, 8.933], [3.87, 1.933, 10.272], [3.856, 3.877, 0.659], [5.816, 3.854, 2.023], [5.815, 5.84, 3.431], [3.848, 5.802, 4.793], [3.855, 3.872, 6.14], [5.789, 3.883, 7.554], [5.812, 5.839, 8.94], [3.896, 5.826, 10.298]]}}, "superlattice_before_relaxing": {"cell_A": [[7.758, 0.0, 0.0], [0.0, 7.758, 0.0], [0.0, 0.0, 32.599]], "symbols": ["Si", "Si", "Si", "Si", "Si", "Si", "Si", "Si", "Si", "Si", "Si", "Si", "Si", "Si", "Si", "Si", "Si", "Si", "Si", "Si", "Si", "Si", "Si", "Si", "Si", "Si", "Si", "Si", "Si", "Si", "Si", "Si", "Si", "Si", "Si", "Si", "Si", "Si", "Si", "Si", "Si", "Si", "Si", "Si", "Si", "Si", "Si", "Si", "Si", "Si", "Si", "Ge", "Ge", "Si", "Si", "Si", "Si", "Si", "Si", "Si", "Ge", "Si", "Ge", "Si", "Si", "Si", "Si", "Si", "Ge", "Si", "Si", "Si", "Si", "Ge", "Ge", "Si", "Si", "Ge", "Si", "Si", "Si", "Si", "Si", "Ge", "Si", "Si", "Si", "Si", "Si", "Si", "Si", "Si", "Si", "Ge", "Ge", "Si"], "positions_A": [[0.0, 0.0, 0.674], [1.94, 0.0, 2.021], [1.94, 1.94, 3.369], [0.0, 1.94, 4.716], [0.0, 0.0, 6.064], [1.94, 0.0, 7.411], [1.94, 1.94, 8.759], [0.0, 1.94, 10.106], [0.0, 0.0, 11.454], [1.94, 0.0, 12.801], [1.94, 1.94, 14.149], [0.0, 1.94, 15.497], [0.0, 3.879, 0.674], [1.94, 3.879, 2.021], [1.94, 5.819, 3.369], [0.0, 5.819, 4.716], [0.0, 3.879, 6.064], [1.94, 3.879, 7.411], [1.94, 5.819, 8.759], [0.0, 5.819, 10.106], [0.0, 3.879, 11.454], [1.94, 3.879, 12.801], [1.94, 5.819, 14.149], [0.0, 5.819, 15.497], [3.879, 0.0, 0.674], [5.819, 0.0, 2.021], [5.819, 1.94, 3.369], [3.879, 1.94, 4.716], [3.879, 0.0, 6.064], [5.819, 0.0, 7.411], [5.819, 1.94, 8.759], [3.879, 1.94, 10.106], [3.879, 0.0, 11.454], [5.819, 0.0, 12.801], [5.819, 1.94, 14.149], [3.879, 1.94, 15.497], [3.879, 3.879, 0.674], [5.819, 3.879, 2.021], [5.819, 5.819, 3.369], [3.879, 5.819, 4.716], [3.879, 3.879, 6.064], [5.819, 3.879, 7.411], [5.819, 5.819, 8.759], [3.879, 5.819, 10.106], [3.879, 3.879, 11.454], [5.819, 3.879, 12.801], [5.819, 5.819, 14.149], [3.879, 5.819, 15.497], [0.004, 0.008, 16.861], [1.947, 7.756, 18.214], [1.967, 1.939, 19.551], [0.002, 1.931, 20.915], [0.004, 7.74, 22.359], [1.944, 0.024, 23.73], [1.944, 1.939, 25.078], [0.011, 1.937, 26.437], [0.024, 3.873, 16.835], [1.943, 3.882, 18.207], [1.944, 5.82, 19.574], [0.031, 5.826, 20.944], [0.025, 3.896, 22.33], [1.967, 3.855, 23.708], [1.947, 5.819, 25.084], [7.742, 5.822, 26.464], [3.875, 0.003, 16.855], [5.811, 0.023, 18.201], [5.79, 1.919, 19.577], [3.874, 1.955, 20.937], [3.875, 0.006, 22.338], [5.814, 7.755, 23.746], [5.816, 1.92, 25.103], [3.87, 1.933, 26.443], [3.856, 3.877, 16.83], [5.816, 3.854, 18.193], [5.815, 5.84, 19.601], [3.848, 5.802, 20.964], [3.855, 3.872, 22.31], [5.789, 3.883, 23.725], [5.812, 5.839, 25.11], [3.896, 5.826, 26.468], [0.004, 0.008, 27.813], [1.947, 7.756, 29.166], [1.967, 1.939, 30.504], [0.002, 1.931, 31.867], [0.024, 3.873, 27.787], [1.943, 3.882, 29.16], [1.944, 5.82, 30.526], [0.031, 5.826, 31.897], [3.875, 0.003, 27.808], [5.811, 0.023, 29.153], [5.79, 1.919, 30.529], [3.874, 1.955, 31.89], [3.856, 3.877, 27.782], [5.816, 3.854, 29.145], [5.815, 5.84, 30.554], [3.848, 5.802, 31.916]]}, "superlattice_after_relaxing": {"cell_A": [[7.758, 0.0, 0.0], [0.0, 7.758, 0.0], [0.0, 0.0, 32.599]], "symbols": ["Si", "Si", "Si", "Si", "Si", "Si", "Si", "Si", "Si", "Si", "Si", "Si", "Si", "Si", "Si", "Si", "Si", "Si", "Si", "Si", "Si", "Si", "Si", "Si", "Si", "Si", "Si", "Si", "Si", "Si", "Si", "Si", "Si", "Si", "Si", "Si", "Si", "Si", "Si", "Si", "Si", "Si", "Si", "Si", "Si", "Si", "Si", "Si", "Si", "Si", "Si", "Ge", "Ge", "Si", "Si", "Si", "Si", "Si", "Si", "Si", "Ge", "Si", "Ge", "Si", "Si", "Si", "Si", "Si", "Ge", "Si", "Si", "Si", "Si", "Ge", "Ge", "Si", "Si", "Ge", "Si", "Si", "Si", "Si", "Si", "Ge", "Si", "Si", "Si", "Si", "Si", "Si", "Si", "Si", "Si", "Ge", "Ge", "Si"], "positions_A": [[0.011, -0.02, 0.682], [1.944, 0.001, 2.025], [1.94, 1.941, 3.368], [-0.003, 1.94, 4.709], [-0.001, -0.0, 6.057], [1.939, 0.0, 7.407], [1.94, 1.94, 8.756], [-0.001, 1.94, 10.103], [-0.003, -0.0, 11.449], [1.938, -0.001, 12.791], [1.938, 1.934, 14.138], [0.009, 1.934, 15.497], [0.006, 3.898, 0.674], [1.943, 3.877, 2.016], [1.943, 5.817, 3.366], [-0.001, 5.818, 4.709], [-0.001, 3.879, 6.059], [1.939, 3.879, 7.407], [1.94, 5.819, 8.756], [-0.001, 5.818, 10.103], [-0.001, 3.879, 11.452], [1.938, 3.881, 12.801], [1.936, 5.825, 14.144], [0.004, 5.825, 15.504], [3.869, 0.002, 0.661], [5.815, -0.004, 2.005], [5.818, 1.939, 3.354], [3.882, 1.94, 4.711], [3.88, 0.001, 6.06], [5.819, -0.0, 7.408], [5.819, 1.94, 8.756], [3.88, 1.94, 10.105], [3.881, -0.0, 11.451], [5.82, 0.001, 12.803], [5.82, 1.939, 14.156], [3.869, 1.936, 15.492], [3.874, 3.876, 0.653], [5.816, 3.883, 2.005], [5.815, 5.818, 3.36], [3.88, 5.818, 4.714], [3.881, 3.878, 6.061], [5.819, 3.879, 7.408], [5.819, 5.818, 8.755], [3.88, 5.818, 10.104], [3.88, 3.88, 11.455], [5.82, 3.879, 12.805], [5.822, 5.82, 14.153], [3.875, 5.823, 15.489], [0.003, 0.004, 16.864], [1.95, 7.755, 18.209], [1.969, 1.938, 19.548], [0.001, 1.931, 20.909], [0.003, 7.741, 22.362], [1.945, 0.025, 23.734], [1.944, 1.94, 25.083], [0.011, 1.937, 26.443], [0.029, 3.876, 16.834], [1.944, 3.883, 18.209], [1.945, 5.821, 19.573], [0.032, 5.827, 20.944], [0.025, 3.897, 22.331], [1.968, 3.854, 23.711], [1.948, 5.819, 25.09], [7.742, 5.822, 26.47], [3.875, -0.002, 16.844], [5.807, 0.017, 18.195], [5.787, 1.919, 19.567], [3.875, 1.956, 20.935], [3.876, 0.007, 22.339], [5.814, 7.756, 23.752], [5.815, 1.919, 25.111], [3.869, 1.933, 26.45], [3.849, 3.882, 16.823], [5.814, 3.86, 18.185], [5.813, 5.84, 19.602], [3.846, 5.802, 20.966], [3.854, 3.871, 22.311], [5.788, 3.883, 23.73], [5.812, 5.84, 25.118], [3.896, 5.827, 26.478], [0.005, 0.009, 27.817], [1.943, 7.756, 29.177], [1.964, 1.941, 30.514], [0.006, 1.935, 31.898], [0.024, 3.872, 27.794], [1.943, 3.883, 29.168], [1.939, 5.818, 30.537], [0.03, 5.822, 31.92], [3.874, 0.005, 27.818], [5.815, 0.025, 29.157], [5.794, 1.915, 30.543], [3.872, 1.936, 31.898], [3.856, 3.876, 27.791], [5.817, 3.852, 29.156], [5.82, 5.845, 30.558], [3.85, 5.821, 31.917]]}, "run_times": ["r²SCAN+rVV10 relaxation of a strained layer in VASP, 2 runs (4 to 32 atoms): 111 to 1,095 s each on 16 vCPUs (AMD EPYC, Intel Xeon).", "r²SCAN and HSE06 levels of a strained layer in VASP, 2 runs (4 to 32 atoms): 34 to 1,542 s each on 16 vCPUs (AMD EPYC, Intel Xeon).", "r²SCAN levels of a strained layer, without and with spin–orbit coupling, in VASP, 2 runs (4 to 32 atoms): 35 to 342 s each on 16 vCPUs (Intel Xeon).", "r²SCAN relaxation of the superlattice in VASP (96 atoms): 541 s on 60 vCPUs (AMD EPYC)."]}